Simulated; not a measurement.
{"formula": "LiMgAuSn", "space_group": "F-43m", "property": "surface energy and work function", "of": {"face": "(3 1 1)", "terminations": ["half a plane of Li, with Mg at 0.50 Å beneath it as cut", "half a plane of Li, with Sn at 0.50 Å beneath it as cut"]}, "method": {"name": "r²SCAN on a slab", "program": "dft"}, "notes": ["The cut leaves half of one plane on each side, and a face that ends in a whole plane can have very different values.", "The cut breaks 13.7 Li–Au (3.31 Å), 13.7 Mg–Sn (3.31 Å), 8.2 Au–Sn (2.87 Å), 8.2 Li–Mg (2.87 Å), 8.2 Li–Sn (2.87 Å) and 8.2 Mg–Au (2.87 Å) bonds per nm², for the two new faces together.", "The slab's two sides differ, so its energy and stress are their means, and any pair of numbers is in the order of the terminations.", "The slab is bare and stoichiometric. A learned potential (PET-OMat) chose its cut and starting positions, from which r²SCAN relaxed it, with its middle held.", "The values leave out spin–orbit coupling."], "caution": "Some of these results are doubtful; see the notes after them.", "structure": {"cell": {"a": 6.626}, "sites": [["Li", "4a", 0, 0, 0], ["Mg", "4c", 0.25, 0.25, 0.25], ["Au", "4b", 0.5, 0.5, 0.5], ["Sn", "4d", 0.75, 0.75, 0.75]], "relaxed_in": "r²SCAN", "starting_structure": "a calculated one from the Materials Project", "slab": {"atoms": 56, "thickness_A": 14.0, "surface_cell": {"a": 8.11, "b": 9.37, "gamma": 73.2}}}, "values": {"mean_surface_energy_J_per_m2": null, "work_function_eV": null}, "ground_state": {"method": "r²SCAN", "program": "dft", "energy_above_hull_meV_per_atom": 72, "magnetic_order": "none"}, "notes_on_the_results": {"notes": ["More than 3.5 Å below the face, neighbouring atoms move 1.1 Å against each other as the slab relaxes, so it may no longer be a piece of this crystal. So its figures are unreliable, and none is given as a value."], "on_the_method": {"known_error": "None applies, since it gives no value."}}, "run_times": {"this_property": ["The learned potential PET-OMat, first guess at the structure, which DFT may not use (4 atoms): 9 s on 4 vCPUs (AMD EPYC).", "The learned potential PET-OMat, screening and relaxations of candidate slabs, 3 runs (at most 112 atoms): from 36 s (1 face) to 2.6 min (8 faces) on 16 vCPUs, summing to 4.5 min.", "r²SCAN relaxation in a fixed cell, 6 runs (cell with vacuum): from 15 s (16 atoms, 64 k-points, 5 steps) to 3.4 min (56 atoms, 20 k-points, 6 steps) on 16 vCPUs, summing to 8.1 min.", "r²SCAN single point, 8 runs: from 34 s (8 atoms, 1,386 k-points) to 1.9 min (28 atoms, 84 k-points, cell with vacuum) on 16 vCPUs, summing to 8.6 min.", "r²SCAN single point, 4 runs: from 32 s (16 atoms, 144 k-points, cell with vacuum) to 70 s (8 atoms, 1,620 k-points) on 4 vCPUs (AMD EPYC), summing to 3.4 min.", "Together these used 5.9 vCPU-hours.", "These runs were for 6 cuts of its faces together."]}}